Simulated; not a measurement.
{"material": "amorphous B₁O₁.₀₉N₀.₂₇ on 4H-SiC", "family": "amorphous insulators on GaN and silicon carbide", "design": {"channel": "4H-SiC", "host": "B", "guest": null, "share": 0.1, "nitrogen": 0.2}, "what": "one cell of amorphous B₁O₁.₀₉N₀.₂₇", "formula": "B58N16O63", "method": "Quenched from the melt with the learned potential PET-MAD, which also gave the vibrations, and relaxed with its cell in r²SCAN (our DFT code). The gap with vibrations is from one snapshot, so its difference from the gap at rest is noisy. A gap is at Γ. It passes over one filled level for every 20 anions, and up to as many empty ones that are spread over fewer than ten atoms. The optical permittivity is from r²SCAN in VASP.", "check_against_measurements": {"summary": "Barriers for holes were compared with 18 photoemission values from three groups, mostly of simple oxides on GaN. A change of insulator within one group's values was 0.63 eV off, against 1.03 eV for predicting no change, but among the metal oxides alone it was hardly better than predicting no change. Barriers for electrons failed the same check (1.6 eV off, no better than no change), and oxynitrides, the interface's own dipole and the other properties are unchecked.", "properties": {"barrier for holes": {"bar": "missed, with an error in a change of 0.63 eV, where 0.5 was allowed and predicting no change gives 1.03", "least_change_taken_as_resolved": "0.65 eV"}}, "failed": {"barrier for electrons": "an error in a change of 1.63 eV, against a bar of 0.50 and 1.60 for predicting no change"}}, "known_limit": "Against 12 measured cases on GaN and SiC, ten of this method's conduction edges were within about 0.8 eV, as often high as low. MgO's was about 3 eV too low, and that of an oxide of Al and Ti 1.5 eV too high. So a change in the barrier for electrons between insulators was no better than predicting none.", "caveats": ["By our own rule, a cell is partly crystallised if its cations' strongest Bragg peak is over half a perfect crystal's. Glassy ones have 0.15 to 0.4 of it, and some lie between.", "The hybrid's gaps of these glasses can miss those of real films by about 2 eV either way. Silica's is 9.9 eV against a measured 8.9 (Afanas'ev and Stesmans, 2000), and MgO's barriers on GaN are 2.3 eV for holes and 0.1 for electrons, against a measured 1.2 and 2.8 (Supardan and colleagues, 2019)."], "quench_ps": 14.4, "partly_crystallised": false, "density_g_cm3": 1.802, "optical_permittivity_zz": 2.395, "gap_ev": {"r2scan": 5.155, "hse06": 6.079, "dielectric_dependent_pbe0": 8.315, "dielectric_dependent_pbe0_with_vibrations": 7.584}, "cations": {"B": {"anions_around": 2.983, "median_bond_angstrom": 1.382}}, "largest_force_left_ev_angstrom": 0.023, "structure_from_learned_potential": {"lattice_angstrom": [[12.098, 0.0, 0.0], [0.0, 12.098, 0.0], [0.0, 0.0, 12.098]], "sites_fractional": [["O", 0.8726, 0.62, 0.8831], ["B", 0.2792, 0.6857, 0.9959], ["O", 0.6035, 0.9938, 0.6461], ["O", 0.7677, 0.9337, 0.7316], ["B", 0.1062, 0.8898, 0.7654], ["O", 0.0332, 0.1545, 0.6887], ["B", 0.7821, 0.8255, 0.7733], ["B", 0.9254, 0.6118, 0.3577], ["B", 0.6024, 0.4633, 0.2412], ["O", 0.7706, 0.3877, 0.8417], ["B", 0.7269, 0.54, 0.2966], ["N", 0.7893, 0.8052, 0.892], ["N", 0.5143, 0.6413, 0.8469], ["O", 0.1202, 0.4947, 0.0403], ["B", 0.0776, 0.2558, 0.4353], ["O", 0.1151, 0.7372, 0.361], ["B", 0.2543, 0.6495, 0.1875], ["B", 0.8196, 0.2848, 0.8397], ["B", 0.3389, 0.5057, 0.3259], ["O", 0.3986, 0.8005, 0.6652], ["B", 0.6177, 0.8274, 0.0653], ["O", 0.1178, 0.0537, 0.5489], ["B", 0.8032, 0.6926, 0.9367], ["O", 0.6082, 0.2919, 0.9319], ["B", 0.4666, 0.8334, 0.584], ["O", 0.6512, 0.3602, 0.6356], ["O", 0.5542, 0.5365, 0.6708], ["O", 0.507, 0.9103, 0.2902], ["B", 0.8573, 0.1695, 0.1578], ["O", 0.0925, 0.8564, 0.8752], ["N", 0.7723, 0.0236, 0.5412], ["N", 0.2916, 0.5838, 0.2743], ["B", 0.7359, 0.3283, 0.5649], ["O", 0.5352, 0.7697, 0.5291], ["O", 0.9868, 0.6228, 0.4544], ["B", 0.5283, 0.0926, 0.0469], ["O", 0.7911, 0.5666, 0.5753], ["B", 0.3147, 0.3728, 0.8427], ["B", 0.3312, 0.9754, 0.5255], ["O", 0.5546, 0.8108, 0.9665], ["B", 0.0169, 0.2063, 0.0576], ["B", 0.2107, 0.1566, 0.0837], ["O", 0.7808, 0.3969, 0.4881], ["B", 0.3566, 0.1625, 0.2282], ["B", 0.0853, 0.68, 0.4524], ["B", 0.1237, 0.615, 0.6299], ["O", 0.9012, 0.2463, 0.2321], ["O", 0.5741, 0.7802, 0.1568], ["O", 0.3246, 0.393, 0.7331], ["O", 0.602, 0.7511, 0.3463], ["N", 0.5682, 0.432, 0.8187], ["B", 0.4816, 0.0006, 0.2253], ["O", 0.4477, 0.9532, 0.5443], ["O", 0.9716, 0.6467, 0.26], ["O", 0.0448, 0.9572, 0.7032], ["B", 0.0765, 0.6927, 0.2631], ["O", 0.9614, 0.1078, 0.8662], ["B", 0.9686, 0.1771, 0.7815], ["B", 0.0305, 0.4231, 0.0358], ["B", 0.7197, 0.9832, 0.6452], ["B", 0.3724, 0.228, 0.9814], ["B", 0.6157, 0.7901, 0.4499], ["O", 0.829, 0.9959, 0.9536], ["B", 0.2916, 0.8412, 0.6615], ["O", 0.4243, 0.0819, 0.2743], ["O", 0.6743, 0.4816, 0.9885], ["O", 0.0469, 0.3161, 0.0559], ["O", 0.7509, 0.6569, 0.0326], ["O", 0.7789, 0.0958, 0.1982], ["O", 0.2275, 0.4053, 0.9039], ["O", 0.2893, 0.4445, 0.5494], ["O", 0.3014, 0.0732, 0.4836], ["B", 0.6759, 0.4147, 0.8987], ["B", 0.7461, 0.9474, 0.4533], ["O", 0.1564, 0.6717, 0.5395], ["N", 0.8182, 0.1552, 0.3892], ["N", 0.2166, 0.84, 0.7477], ["B", 0.6685, 0.189, 0.9357], ["O", 0.4107, 0.289, 0.5319], ["B", 0.5334, 0.0382, 0.5712], ["O", 0.7122, 0.8836, 0.0617], ["O", 0.2713, 0.787, 0.946], ["O", 0.2641, 0.8965, 0.5634], ["N", 0.9058, 0.1627, 0.053], ["N", 0.1652, 0.5172, 0.6855], ["O", 0.5212, 0.0053, 0.1188], ["O", 0.2639, 0.1218, 0.1757], ["N", 0.8192, 0.5599, 0.3695], ["O", 0.7429, 0.9739, 0.3444], ["O", 0.322, 0.676, 0.0989], ["B", 0.2585, 0.4491, 0.6578], ["O", 0.7057, 0.8458, 0.4855], ["B", 0.7899, 0.656, 0.6345], ["N", 0.7761, 0.1899, 0.8964], ["B", 0.7784, 0.9015, 0.9689], ["B", 0.0674, 0.5441, 0.7524], ["B", 0.5354, 0.5505, 0.785], ["O", 0.3716, 0.2705, 0.2425], ["O", 0.6187, 0.0987, 0.981], ["O", 0.2509, 0.595, 0.9346], ["B", 0.064, 0.0554, 0.6493], ["O", 0.4467, 0.1691, 0.0418], ["O", 0.9137, 0.2768, 0.7776], ["O", 0.9306, 0.4719, 0.0066], ["O", 0.6337, 0.4946, 0.3486], ["O", 0.5234, 0.2614, 0.3727], ["B", 0.8972, 0.2351, 0.3447], ["B", 0.5629, 0.8157, 0.2617], ["O", 0.1782, 0.2193, 0.4576], ["B", 0.7899, 0.1367, 0.5038], ["O", 0.0342, 0.641, 0.6977], ["B", 0.4557, 0.3337, 0.3008], ["O", 0.1017, 0.1334, 0.0738], ["B", 0.4866, 0.2302, 0.4714], ["B", 0.7954, 0.5078, 0.4776], ["B", 0.2006, 0.4974, 0.9628], ["N", 0.4046, 0.3098, 0.8974], ["N", 0.7814, 0.7385, 0.6968], ["N", 0.9805, 0.2856, 0.4108], ["B", 0.1959, 0.1148, 0.4986], ["B", 0.935, 0.5312, 0.91], ["O", 0.0177, 0.4956, 0.8377], ["N", 0.3894, 0.418, 0.3775], ["B", 0.3639, 0.3841, 0.4878], ["N", 0.6914, 0.5272, 0.1817], ["B", 0.8675, 0.1071, 0.944], ["B", 0.2017, 0.8191, 0.8659], ["B", 0.5345, 0.7253, 0.9076], ["O", 0.5228, 0.3922, 0.2171], ["B", 0.7784, 0.0764, 0.3086], ["B", 0.5153, 0.339, 0.8806], ["O", 0.532, 0.1356, 0.5241], ["B", 0.7118, 0.5538, 0.0676], ["B", 0.5962, 0.4334, 0.6946], ["O", 0.1463, 0.6895, 0.1767], ["O", 0.2635, 0.209, 0.9969], ["O", 0.7667, 0.2211, 0.5761]]}, "structure_after_r2scan": {"lattice_angstrom": [[12.71, -0.371, 0.027], [-0.371, 11.102, 0.229], [0.027, 0.229, 12.154]], "sites_fractional": [["O", 0.925, 0.637, 0.8904], ["B", 0.2822, 0.7085, 0.9858], ["O", 0.5803, 0.9809, 0.6489], ["O", 0.7231, 0.9162, 0.7512], ["B", 0.0925, 0.9132, 0.7618], ["O", 0.0339, 0.2125, 0.7232], ["B", 0.7841, 0.8179, 0.7817], ["B", 0.9276, 0.6045, 0.3389], ["B", 0.605, 0.452, 0.24], ["O", 0.7671, 0.4224, 0.8683], ["B", 0.7345, 0.5179, 0.2953], ["N", 0.7954, 0.7916, 0.8987], ["N", 0.5272, 0.6695, 0.7916], ["O", 0.1638, 0.4863, 0.0408], ["B", 0.0808, 0.2674, 0.4488], ["O", 0.1067, 0.7557, 0.3353], ["B", 0.2408, 0.6646, 0.1749], ["B", 0.8144, 0.3145, 0.8711], ["B", 0.3283, 0.5155, 0.3117], ["O", 0.349, 0.7903, 0.6531], ["B", 0.5916, 0.7973, 0.0684], ["O", 0.1811, 0.1384, 0.6367], ["B", 0.8407, 0.6831, 0.943], ["O", 0.6047, 0.3008, 0.9386], ["B", 0.4231, 0.8237, 0.577], ["O", 0.6787, 0.3396, 0.661], ["O", 0.5914, 0.5344, 0.6458], ["O", 0.4708, 0.8827, 0.2953], ["B", 0.875, 0.1489, 0.1727], ["O", 0.0842, 0.8828, 0.8739], ["N", 0.747, 0.9849, 0.5501], ["N", 0.2729, 0.5946, 0.265], ["B", 0.7496, 0.3075, 0.5814], ["O", 0.4808, 0.7521, 0.5234], ["O", 0.995, 0.6074, 0.4289], ["B", 0.5204, 0.0839, 0.0531], ["O", 0.8201, 0.5722, 0.5654], ["B", 0.3351, 0.38, 0.8305], ["B", 0.3219, 0.0021, 0.5292], ["O", 0.5301, 0.785, 0.9705], ["B", 0.0252, 0.1896, 0.0575], ["B", 0.2046, 0.1378, 0.0484], ["O", 0.785, 0.3822, 0.497], ["B", 0.331, 0.1544, 0.211], ["B", 0.085, 0.6824, 0.4251], ["B", 0.1301, 0.6082, 0.6011], ["O", 0.9241, 0.2215, 0.2505], ["O", 0.5426, 0.7547, 0.1619], ["O", 0.3518, 0.4228, 0.7256], ["O", 0.5601, 0.7138, 0.3517], ["N", 0.5784, 0.4433, 0.81], ["B", 0.4523, 0.9826, 0.229], ["O", 0.4266, 0.9591, 0.545], ["O", 0.967, 0.6506, 0.2397], ["O", 0.0456, 0.0005, 0.7044], ["B", 0.0687, 0.7031, 0.2403], ["O", 0.9303, 0.1108, 0.8672], ["B", 0.954, 0.2081, 0.8029], ["B", 0.0694, 0.4167, 0.045], ["B", 0.6888, 0.9596, 0.6545], ["B", 0.3738, 0.208, 0.9603], ["B", 0.5685, 0.754, 0.4553], ["O", 0.8016, 0.993, 0.9776], ["B", 0.2557, 0.8474, 0.6498], ["O", 0.3791, 0.0562, 0.2601], ["O", 0.6501, 0.5172, 0.9887], ["O", 0.0694, 0.3026, 0.0842], ["O", 0.806, 0.6284, 0.0412], ["O", 0.7952, 0.0658, 0.2112], ["O", 0.2504, 0.4017, 0.892], ["O", 0.3246, 0.4886, 0.5426], ["O", 0.3106, 0.1183, 0.5006], ["B", 0.6677, 0.4414, 0.9055], ["B", 0.7162, 0.9049, 0.4651], ["O", 0.1552, 0.6763, 0.5096], ["N", 0.8226, 0.1254, 0.4026], ["N", 0.183, 0.8423, 0.7362], ["B", 0.665, 0.1946, 0.9532], ["O", 0.4401, 0.3271, 0.5336], ["B", 0.5214, 0.0389, 0.5752], ["O", 0.6906, 0.8413, 0.0615], ["O", 0.2539, 0.813, 0.9337], ["O", 0.2417, 0.923, 0.5567], ["N", 0.9147, 0.1531, 0.0638], ["N", 0.1921, 0.5338, 0.6731], ["O", 0.5167, 0.0007, 0.138], ["O", 0.2417, 0.1236, 0.1516], ["N", 0.8247, 0.5486, 0.3619], ["O", 0.7283, 0.9354, 0.3558], ["O", 0.3108, 0.7059, 0.0925], ["B", 0.2898, 0.4823, 0.6498], ["O", 0.6601, 0.7991, 0.4984], ["B", 0.8215, 0.6606, 0.6319], ["N", 0.7717, 0.2069, 0.9284], ["B", 0.7628, 0.8813, 0.9779], ["B", 0.0977, 0.5485, 0.7412], ["B", 0.5545, 0.5636, 0.7508], ["O", 0.3585, 0.2698, 0.2285], ["O", 0.6099, 0.093, 0.9914], ["O", 0.283, 0.6067, 0.9255], ["B", 0.0837, 0.1181, 0.6892], ["O", 0.4358, 0.1492, 0.0324], ["O", 0.906, 0.3155, 0.8109], ["O", 0.9806, 0.4702, 0.0067], ["O", 0.6443, 0.463, 0.3479], ["O", 0.495, 0.2491, 0.3633], ["B", 0.9081, 0.2094, 0.362], ["B", 0.5255, 0.7852, 0.2666], ["O", 0.182, 0.2585, 0.4687], ["B", 0.7877, 0.1042, 0.5152], ["O", 0.0374, 0.6085, 0.6628], ["B", 0.4404, 0.3339, 0.2904], ["O", 0.0998, 0.1128, 0.0281], ["B", 0.4863, 0.2436, 0.4717], ["B", 0.8089, 0.5016, 0.4761], ["B", 0.2303, 0.4982, 0.9532], ["N", 0.4147, 0.3042, 0.8823], ["N", 0.8164, 0.7432, 0.6997], ["N", 0.9825, 0.2663, 0.4331], ["B", 0.222, 0.1718, 0.5381], ["B", 0.9876, 0.5462, 0.9157], ["O", 0.0732, 0.5272, 0.847], ["N", 0.3861, 0.4289, 0.3637], ["B", 0.3853, 0.4169, 0.481], ["N", 0.6974, 0.5154, 0.182], ["B", 0.8547, 0.1087, 0.96], ["B", 0.1814, 0.834, 0.857], ["B", 0.532, 0.7235, 0.8835], ["O", 0.515, 0.3961, 0.2106], ["B", 0.7812, 0.0433, 0.321], ["B", 0.5219, 0.3418, 0.8746], ["O", 0.5322, 0.1497, 0.5339], ["B", 0.7212, 0.5539, 0.0711], ["B", 0.6223, 0.4281, 0.6933], ["O", 0.137, 0.6964, 0.1564], ["O", 0.2694, 0.1742, 0.9592], ["O", 0.778, 0.1919, 0.5918]]}, "run_times": ["r²SCAN and HSE06 on the channel's crystal in our DFT code (8 atoms): 8 s on 16 vCPUs (Intel Xeon).", "melt, quench and vibrations of the glass with PET-MAD, 6 runs (137 atoms): 1,628 to 3,449 s each on 4 vCPUs (AMD EPYC, Intel Xeon).", "r²SCAN relaxation of the glass in our DFT code, 6 runs (137 atoms): 357 to 791 s each on 16 vCPUs (AMD EPYC, Intel Xeon).", "levels of the glass in our DFT code, once with HSE06 and twice with dielectric-dependent PBE0, 6 runs (137 atoms): 206 to 301 s each on 16 vCPUs (AMD EPYC).", "melt and quench of the insulator on the channel with PET-MAD, 10 runs (309 atoms): 656 to 1,966 s each on 16 vCPUs (AMD EPYC, Intel Xeon).", "r²SCAN relaxation of the stack in our DFT code, 10 runs (405 atoms): 210 to 506 s each on 16 vCPUs (Intel Xeon)."]}